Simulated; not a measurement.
{"material": "amorphous SiO₂/largely crystalline HfO₂ with an oxide layer of 50% Mo and 50% Y", "family": "dipole layers between amorphous silica and largely crystalline hafnia", "design": {"dopant": "Y", "codopant": "Mo", "share": 50}, "added_cations_1e14_per_cm2": {"Mo": 3.63, "Y": 3.63}, "method": "Learned potentials made this structure. NEP89 quenched the two films, and PET-MAD relaxed them, and then, with every mass set to 25 u, melted the middle of the stack at 5000 K, held it at 3200 K for 4.5 ps, cooled it to 1400 K in 9 ps and then to 100 K, and relaxed it. r²SCAN at 500 eV (PAW, Γ point, dipole correction) then relaxed it for up to 12 steps, towards 0.12 eV/Å. Atoms tagged 0 stayed where the potentials put them, and those tagged 2 moved as one body. The undoped stacks' and crystalline oxides' values were calculated beforehand in the DFT code, with the same PAW files. A threshold shift is the vacuum step of a blank, which is the same stack with a layer of HfO₂, less this stack's.", "check_against_measurements": "This method missed its check: for six elements, differences between mean shifts were 0.32 V off, where 0.25 was allowed and predicting no change gives 0.44. That supports a large change's direction, and not its size. The other quantities are unchecked. No measured shift was compared for Mo. Measured with Y alone, in other stacks: −0.14 V for 0.1 nm of its oxide, and −0.22 V for 0.7 nm (Zheng et al., IEEE Transactions on Electron Devices, 2022).", "limits": "There is no silicon channel, gate metal or fixed charge, and the layer was put at the interface by hand. The potentials have no explicit long-range electrostatics. PET-MAD's energies favour large dipoles more than r²SCAN's do, so it probably exaggerates differences between layers. The slab's free faces can set its gap. The melt's height is fixed by an assumed volume for each oxide, which the added thickness mostly repeats.", "note": "This is one small glass. Its step scatters from glass to glass by 0.6 to 1.2 V, depending on the layer, so only the mean of many is a prediction. A state's shares are as the DFT code divides it among the atoms, and another division would give other shares.", "zero_of_the_shifts": "The blank only adds HfO₂ to HfO₂, which should shift nothing, yet its vacuum step lies 0.26 ± 0.05 V from that of the stack with no layer, for an unknown cause. So the zero of these shifts is unsure by about that much, and those from the blank were mostly more negative than the measured ones. This layer's mean shift is negative from the blank and positive from the stack with no layer, so the calculation doesn't show which way it moves a threshold.", "threshold_shift_of_all_cells_V": {"mean": -0.226, "standard_error": 0.074, "cells": 128, "mean_from_the_stack_with_no_layer": 0.039}, "r2SCAN": {"vacuum_step_hafnia_less_silica_eV": -0.605, "slab_gap_eV": 2.146, "highest_filled_state_shares": {"O": 0.96, "Si": 0.0, "Hf": 0.04, "Y": 0.0, "Mo": 0.0}, "lowest_empty_state_shares": {"O": 0.36, "Si": 0.0, "Hf": 0.01, "Y": 0.02, "Mo": 0.61}, "threshold_shift_V": -0.565, "largest_force_left_eV_per_angstrom": 0.256, "dopants": {"Mo": {"effective_coordination_number": 3.99, "oxygen_bond_angstrom": 1.795, "share_of_its_oxygens_on_Si": 0.12, "share_of_its_oxygens_on_Hf": 0.35}, "Y": {"effective_coordination_number": 5.49, "oxygen_bond_angstrom": 2.285, "share_of_its_oxygens_on_Si": 0.17, "share_of_its_oxygens_on_Hf": 0.61}}, "Si_O_Si_bridges": 46, "oxygens_on_one_Si": 4, "O_O_bonds": 0}, "structure_from_the_learned_potentials": {"cell_angstrom": [10.5, 10.5, 30.0], "elements": "O O O O O Si Si O O O O O O O Si O O Si O O O Si Si Si Si O O Si O O O Si O Si O O O O O O O Si O O O Si O Si O O Si Si O O Si O Si O O Si Si O O O Si O Si O O Si O Si Hf Hf Hf Hf Hf O O O O Hf O O Hf O Hf Hf Hf O O O O Hf O Hf O O O O O O O O O O O O O O O Hf Hf O Hf O Hf O O O Hf O Hf O O O O Hf O Hf O Hf Hf Hf O O O O O O O O O Hf O O O O O O Y Mo Y Y O Mo Mo O O O O O O Y O O O Mo O O", "tags": "11101111001111100001111010001011000001101101100001000001001011000110000121212121212221212211122211122221221121121221221211112211111121221221221111111111111111111111111111", "positions_angstrom": [[3.139, 8.614, 12.63], [2.58, 7.498, 10.324], [1.922, 4.618, 10.103], [6.349, 4.383, 5.752], [7.114, 8.88, 9.4], [3.46, 7.358, 11.671], [3.048, 4.674, 11.233], [5.057, 7.212, 11.413], [3.03, 7.819, 6.104], [0.044, 4.913, 8.483], [9.428, 0.002, 10.052], [8.032, 2.869, 12.129], [9.681, 0.608, 14.476], [6.683, 5.007, 11.496], [2.552, 10.069, 12.126], [4.617, 9.996, 6.273], [5.6, 1.878, 5.758], [1.66, 4.864, 8.539], [2.139, 3.711, 7.507], [2.956, 5.927, 12.314], [8.093, 9.142, 11.972], [6.676, 3.367, 11.442], [2.459, 8.828, 9.397], [7.954, 4.515, 6.016], [5.689, 5.935, 10.602], [3.749, 8.804, 8.453], [10.024, 2.492, 7.438], [2.183, 3.877, 5.886], [6.565, 2.907, 9.886], [4.959, 3.397, 7.832], [1.165, 10.318, 12.894], [9.518, 3.13, 11.55], [3.728, 3.622, 5.456], [8.817, 10.15, 6.152], [9.662, 0.844, 5.421], [1.021, 2.878, 5.29], [1.15, 9.013, 8.451], [5.485, 2.645, 12.263], [6.336, 6.399, 9.219], [2.187, 6.271, 7.944], [2.996, 3.286, 12.034], [4.069, 2.112, 11.692], [5.723, 0.973, 8.231], [9.606, 8.193, 9.76], [2.38, 10.02, 10.504], [6.803, 7.678, 8.303], [1.872, 5.429, 5.477], [10.202, 9.527, 8.935], [5.679, 7.827, 7.134], [3.627, 0.741, 12.395], [5.149, 3.364, 6.204], [10.038, 2.383, 5.81], [9.385, 9.998, 7.654], [8.171, 4.303, 7.632], [5.798, 0.552, 6.649], [4.151, 1.988, 10.065], [9.48, 3.697, 8.38], [8.848, 3.365, 5.27], [10.455, 1.99, 12.175], [4.233, 8.568, 6.939], [8.424, 9.163, 10.426], [9.394, 3.201, 9.938], [7.244, 10.468, 6.269], [8.555, 5.945, 5.5], [9.135, 7.288, 6.219], [4.411, 4.932, 10.38], [5.336, 2.334, 9.0], [8.223, 7.359, 7.578], [0.26, 7.228, 6.397], [1.817, 6.752, 6.432], [8.934, 8.699, 5.418], [0.374, 1.128, 13.499], [0.903, 1.33, 24.294], [5.394, 4.786, 20.682], [3.497, 3.081, 23.209], [10.313, 8.403, 20.639], [8.746, 6.58, 23.185], [3.727, 3.078, 21.058], [2.381, 4.829, 22.913], [6.269, 10.044, 20.78], [7.626, 4.831, 22.901], [2.82, 3.147, 19.189], [4.868, 3.085, 24.682], [7.31, 10.075, 24.719], [6.162, 1.329, 24.305], [8.923, 10.044, 21.032], [3.498, 6.582, 23.206], [7.85, 2.924, 19.346], [8.744, 10.08, 23.184], [2.055, 3.078, 24.73], [6.298, 3.002, 20.84], [0.789, 9.93, 17.494], [3.878, 8.374, 18.785], [6.163, 4.83, 24.302], [10.112, 3.08, 24.66], [0.907, 4.828, 24.296], [6.523, 10.472, 14.63], [6.56, 8.298, 18.933], [3.841, 6.541, 17.136], [4.908, 1.337, 22.723], [4.908, 8.331, 22.722], [7.311, 6.58, 24.716], [2.053, 6.581, 24.722], [3.766, 10.026, 21.038], [7.627, 8.33, 22.898], [10.155, 1.334, 22.704], [3.676, 8.423, 15.423], [9.033, 2.874, 20.947], [10.155, 8.334, 22.706], [8.995, 6.809, 20.966], [3.842, 1.363, 19.077], [6.164, 8.328, 24.3], [7.831, 6.7, 19.365], [7.311, 3.082, 24.718], [0.907, 8.331, 24.293], [3.586, 6.744, 20.908], [3.496, 10.084, 23.205], [4.867, 10.084, 24.677], [9.158, 1.052, 18.984], [2.052, 10.081, 24.726], [10.403, 8.037, 17.326], [6.23, 6.641, 20.819], [5.128, 1.29, 20.602], [4.935, 10.116, 17.136], [10.114, 6.582, 24.66], [4.867, 6.582, 24.682], [1.268, 1.884, 19.469], [5.079, 8.351, 20.576], [1.472, 4.796, 18.844], [2.792, 6.438, 19.014], [4.099, 4.836, 19.19], [0.014, 4.674, 17.348], [8.744, 3.081, 23.186], [10.305, 1.251, 20.635], [2.379, 1.333, 22.91], [10.155, 4.829, 22.708], [9.302, 6.216, 17.97], [2.382, 8.334, 22.912], [4.905, 4.835, 22.723], [0.964, 10.056, 20.745], [10.111, 10.086, 24.659], [7.626, 1.33, 22.907], [1.199, 7.716, 19.332], [7.662, 10.077, 19.298], [3.865, 1.595, 15.241], [6.594, 1.328, 19.01], [9.507, 8.388, 15.7], [3.338, 3.21, 17.226], [2.962, 4.366, 14.789], [9.136, 8.58, 18.931], [8.372, 9.253, 14.099], [2.688, 2.79, 15.596], [2.576, 6.482, 15.108], [10.036, 1.183, 16.881], [7.839, 0.03, 17.008], [6.279, 0.605, 16.255], [9.846, 5.724, 13.702], [6.336, 2.294, 16.273], [1.164, 6.506, 16.723], [7.078, 4.824, 19.245], [0.934, 2.894, 16.654], [6.226, 7.787, 16.213], [0.778, 6.725, 13.75], [2.411, 10.191, 19.15], [1.396, 2.004, 14.369], [9.102, 3.346, 17.789], [9.863, 4.862, 15.244], [4.701, 8.199, 16.845], [9.986, 4.579, 12.232], [8.491, 6.778, 13.584]]}, "structure_after_r2SCAN": {"cell_angstrom": [10.5, 10.5, 30.0], "elements": "O O O O O Si Si O O O O O O O Si O O Si O O O Si Si Si Si O O Si O O O Si O Si O O O O O O O Si O O O Si O Si O O Si Si O O Si O Si O O Si Si O O O Si O Si O O Si O Si Hf Hf Hf Hf Hf O O O O Hf O O Hf O Hf Hf Hf O O O O Hf O Hf O O O O O O O O O O O O O O O Hf Hf O Hf O Hf O O O Hf O Hf O O O O Hf O Hf O Hf Hf Hf O O O O O O O O O Hf O O O O O O Y Mo Y Y O Mo Mo O O O O O O Y O O O Mo O O", "tags": "11101111001111100001111010001011000001101101100001000001001011000110000121212121212221212211122211122221221121121221221211112211111121221221221111111111111111111111111111", "positions_angstrom": [[3.199, 8.595, 12.567], [2.598, 7.487, 10.279], [1.953, 4.619, 10.093], [6.349, 4.383, 5.752], [7.097, 8.9, 9.362], [3.52, 7.355, 11.586], [3.084, 4.659, 11.215], [5.114, 7.197, 11.357], [3.03, 7.819, 6.104], [0.044, 4.913, 8.483], [9.437, 0.017, 10.039], [8.094, 2.846, 12.105], [9.479, 0.626, 14.217], [6.746, 4.981, 11.447], [2.584, 10.06, 12.108], [4.617, 9.996, 6.273], [5.6, 1.878, 5.758], [1.66, 4.864, 8.539], [2.139, 3.711, 7.507], [3.016, 5.943, 12.261], [7.963, 9.226, 11.912], [6.732, 3.34, 11.423], [2.458, 8.834, 9.387], [7.954, 4.515, 6.016], [5.738, 5.898, 10.572], [3.749, 8.804, 8.453], [10.024, 2.492, 7.438], [2.183, 3.877, 5.886], [6.599, 2.874, 9.87], [4.959, 3.397, 7.832], [1.198, 10.299, 12.871], [9.567, 3.119, 11.494], [3.728, 3.622, 5.456], [8.817, 10.15, 6.152], [9.662, 0.844, 5.421], [1.021, 2.878, 5.29], [1.15, 9.013, 8.451], [5.517, 2.666, 12.242], [6.363, 6.375, 9.187], [2.187, 6.271, 7.944], [3.022, 3.272, 12.018], [4.109, 2.105, 11.687], [5.723, 0.973, 8.231], [9.578, 8.21, 9.763], [2.38, 10.013, 10.493], [6.803, 7.678, 8.303], [1.872, 5.429, 5.477], [10.202, 9.527, 8.935], [5.679, 7.827, 7.134], [3.669, 0.721, 12.36], [5.149, 3.364, 6.204], [10.038, 2.383, 5.81], [9.385, 9.998, 7.654], [8.171, 4.303, 7.632], [5.798, 0.552, 6.649], [4.168, 1.993, 10.06], [9.48, 3.697, 8.38], [8.848, 3.365, 5.27], [10.566, 2.028, 12.11], [4.233, 8.568, 6.939], [8.394, 9.205, 10.402], [9.397, 3.143, 9.894], [7.244, 10.468, 6.269], [8.555, 5.945, 5.5], [9.135, 7.288, 6.219], [4.45, 4.907, 10.365], [5.348, 2.335, 8.997], [8.223, 7.359, 7.578], [0.26, 7.228, 6.397], [1.817, 6.752, 6.432], [8.934, 8.699, 5.418], [0.307, 1.065, 13.408], [0.486, 1.489, 23.716], [5.06, 4.954, 20.13], [3.081, 3.24, 22.631], [9.92, 8.574, 20.102], [8.329, 6.739, 22.608], [3.338, 3.219, 20.48], [1.964, 4.988, 22.335], [5.892, 10.166, 20.105], [7.209, 4.99, 22.323], [2.441, 3.316, 18.634], [4.452, 3.244, 24.104], [6.894, 10.234, 24.141], [5.746, 1.488, 23.727], [8.502, 10.194, 20.435], [3.082, 6.741, 22.628], [7.482, 3.072, 18.707], [8.327, 10.239, 22.607], [1.638, 3.237, 24.152], [5.921, 3.153, 20.213], [0.494, 10.101, 17.023], [3.53, 8.579, 18.262], [5.746, 4.989, 23.724], [9.696, 3.239, 24.083], [0.49, 4.987, 23.718], [6.253, 11.028, 14.091], [6.184, 8.394, 18.177], [3.901, 6.733, 16.626], [4.491, 1.496, 22.146], [4.491, 8.49, 22.144], [6.895, 6.739, 24.139], [1.636, 6.74, 24.145], [3.404, 10.201, 20.499], [7.21, 8.489, 22.32], [9.738, 1.493, 22.126], [3.328, 8.749, 15.195], [8.605, 3.013, 20.344], [9.739, 8.493, 22.128], [8.602, 6.973, 20.392], [3.458, 1.51, 18.501], [5.748, 8.487, 23.723], [7.487, 6.843, 18.769], [6.894, 3.24, 24.141], [0.49, 8.49, 23.715], [3.222, 6.941, 20.367], [3.079, 10.242, 22.627], [4.45, 10.242, 24.099], [8.792, 1.182, 18.369], [1.635, 10.24, 24.148], [10.216, 8.2, 16.904], [5.892, 6.824, 20.21], [4.753, 1.442, 20.013], [4.783, 10.354, 16.691], [9.697, 6.74, 24.082], [4.45, 6.741, 24.104], [0.909, 2.039, 19.042], [4.692, 8.5, 20.026], [1.171, 5.024, 18.515], [2.504, 6.647, 18.425], [3.75, 5.044, 18.687], [-0.186, 4.86, 16.999], [8.327, 3.24, 22.608], [9.882, 1.393, 20.077], [1.963, 1.492, 22.333], [9.738, 4.988, 22.13], [9.099, 6.362, 17.503], [1.965, 8.493, 22.334], [4.489, 4.994, 22.145], [0.554, 10.217, 20.249], [9.694, 10.245, 24.081], [7.21, 1.489, 22.33], [0.881, 7.919, 18.865], [7.291, 10.22, 18.625], [3.927, 1.884, 14.882], [6.23, 1.476, 18.406], [9.343, 8.347, 15.24], [3.45, 3.485, 16.812], [2.595, 4.522, 14.466], [8.787, 8.728, 18.349], [7.927, 9.37, 14.057], [2.632, 2.975, 15.336], [2.476, 6.729, 14.747], [9.94, 1.435, 16.41], [7.494, 0.108, 16.372], [5.988, 1.004, 15.744], [9.792, 5.869, 13.387], [6.365, 2.656, 15.967], [1.151, 6.728, 16.446], [6.751, 4.982, 18.637], [1.053, 3.096, 16.623], [6.016, 8.249, 15.37], [0.669, 6.956, 13.374], [2.047, 10.332, 18.693], [1.17, 1.857, 14.536], [8.952, 3.487, 17.286], [9.872, 4.985, 14.925], [4.608, 8.463, 16.372], [10.02, 4.614, 12.026], [8.339, 6.742, 13.23]]}, "run_times": ["melt and quench of 2 cells with the learned potential PET-MAD, 64 runs (170 atoms): 2,051 to 5,493 s each on 4 vCPUs (AMD EPYC, Intel Xeon).", "r²SCAN relaxation, 128 runs (170 atoms): 131 to 1,350 s each on 16 vCPUs (AMD EPYC, Intel Xeon).", "HSE06 single point, 4 runs (170 atoms): 487 to 845 s each on 16 vCPUs (AMD EPYC, Intel Xeon)."]}